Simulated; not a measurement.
{"formula": "SrCu2GeS4", "space_group": "P3_221", "property": "Seebeck coefficient against doping and temperature", "of": {"carriers": "electrons"}, "method": {"name": "Boltzmann equation at a constant relaxation time, on r²SCAN's bands with spin–orbit coupling", "program": "Our DFT code and BoltzTraP2 26.3.1", "known_error": "In our only tests with gaps over 1 eV in r²SCAN, on three oxides and TiCoSb, whose gaps reach 2.2 eV, it fell short of all 14 measured coefficients, typically by a third. Our checks add no k-points between the lines that a note describes, so a value can occasionally be off by several times what they show, above all where many bands cross near an edge, as in a supercell."}, "notes": ["Each mass is that of one parabolic band with as many electrons and the same conductivity or Seebeck coefficient.", "The values without an axis are for grains of all orientations side by side.", "While one sign of carrier conducts, the coefficient depends on how the relaxation time changes with energy, and not on its length. The second set of values has scattering in proportion to the density of states, which in doped crystals missed measurements by more, nearly always falling short, and sometimes had the wrong sign.", "The highest power factor is sought among the dopings of 10¹⁷ to 10²¹ per cm³ that give the coefficient the carriers' own sign, and leave the Fermi level within 0.5 eV of the gap.", "Doping only moves the Fermi level in the static crystal's bands, which is crude at 10²¹ per cm³. Phonon drag and polarons are left out, and whether the crystal can be so doped or so heated isn't calculated.", "The remaining notes are on the crystal's structure and ground state.", "r²SCAN puts Cu's and Ag's filled d levels too high, so such a compound's gap is typically 0.6 to 1.1 eV too narrow, and can close."], "values": {"net_doping_per_cm3": [1e+18, 1e+19, 1e+20, 1e+21], "seebeck_coefficient_microvolt_per_K": {"300 K": [-513, -317, -139, -38], "600 K": [-606, -408, -217, -69], "900 K": [-658, -461, -266, -94]}, "seebeck_coefficient_with_scattering_by_density_of_states_microvolt_per_K": {"300 K": [-458, -263, -92, 0], "600 K": [-544, -346, -157, -14], "900 K": [-595, -397, -203, -35]}, "seebeck_coefficient_by_axis_microvolt_per_K": {"a": {"300 K": [-512, -316, -139, -36], "600 K": [-605, -408, -217, -65], "900 K": [-656, -458, -263, -87]}, "c": {"300 K": [-514, -318, -140, -42], "600 K": [-606, -409, -218, -79], "900 K": [-663, -465, -271, -107]}}, "conductivity_over_relaxation_time_1e18_per_ohm_m_s": {"300 K": [0.043, 0.43, 4.1, 26], "600 K": [0.037, 0.37, 3.5, 24], "900 K": [0.03, 0.3, 2.9, 20]}, "conductivity_over_relaxation_time_by_axis_1e18_per_ohm_m_s": {"a": {"300 K": [0.043, 0.43, 4.0, 26], "600 K": [0.037, 0.36, 3.5, 24], "900 K": [0.03, 0.3, 2.8, 20]}, "c": {"300 K": [0.043, 0.43, 4.1, 24], "600 K": [0.037, 0.37, 3.5, 24], "900 K": [0.03, 0.3, 2.9, 22]}}, "undoped_seebeck_coefficient_microvolt_per_K": {"900 K": -428}, "undoped_seebeck_coefficient_with_scattering_by_density_of_states_microvolt_per_K": {"900 K": -472}, "undoped_seebeck_coefficient_by_axis_microvolt_per_K": {"a": {"900 K": -313}, "c": {"900 K": -720}}, "undoped_conductivity_over_relaxation_time_1e18_per_ohm_m_s": {"900 K": 0.00064}, "undoped_conductivity_over_relaxation_time_by_axis_1e18_per_ohm_m_s": {"a": {"900 K": 0.00069}, "c": {"900 K": 0.00054}}, "undoped_carriers_of_each_sign_per_cm3": {"900 K": 1.5e+16}, "fermi_level_above_the_conduction_band_bottom_eV": {"300 K": [-0.09, -0.03, 0.06, 0.24], "600 K": [-0.24, -0.12, 0.01, 0.23], "900 K": [-0.42, -0.24, -0.05, 0.2]}, "conductivity_mass_in_electron_masses": {"300 K": [0.66, 0.66, 0.69, 1.1], "600 K": [0.77, 0.77, 0.81, 1.2], "900 K": [0.94, 0.94, 0.98, 1.4]}, "seebeck_mass_in_electron_masses": {"300 K": [1.2, 1.2, 1.2, 1.3], "600 K": [1.2, 1.2, 1.2, 1.2], "900 K": [1.2, 1.2, 1.2, 1.1]}, "highest_power_factor_over_relaxation_time_1e10_W_per_m_K2_s": {"300 K": 7.9, "600 K": 18, "900 K": 25}, "doping_at_that_power_factor_per_cm3": {"300 K": 1e+20, "600 K": 2e+20, "900 K": 3e+20}, "seebeck_coefficient_at_that_power_factor_microvolt_per_K": {"300 K": -137, "600 K": -157, "900 K": -172}, "gap_of_these_bands_eV": 1.51}, "structure": {"cell": {"a": 6.138, "c": 15.208}, "sites": [["Sr", "3a", 0.4454, 0, "2/3"], ["Cu", "6c", 0.0752, 0.4237, 0.5782], ["Ge", "3b", 0.2854, 0, "1/6"], ["S", "6c", 0.0371, 0.5277, 0.948], ["S", "6c", 0.1022, 0.7674, 0.5022]], "relaxed_in": "r²SCAN", "starting_structure": "a measured one from the Crystallography Open Database"}, "ground_state": {"method": "r²SCAN", "program": "our DFT code", "energy_above_hull_meV_per_atom": 0, "magnetic_order": "none"}, "notes_on_the_results": {"notes": ["The bands have a gap of 1.51 eV, against a gap of 1.53 eV without spin–orbit coupling.", "The sums count the calculated bands' states within 1.2 eV of the band edges, with BoltzTraP2's limit on the Fermi function's argument (fd._FD_XMAX) set to 60. For the second set, our script finds the mean squared velocity at each energy in bins of 0.005 meV, on up to eight randomly shifted k-meshes.", "BoltzTraP2 interpolated the bands from 418 k-points that symmetry leaves distinct, and misses further points near the edges by about 1 meV. The crystal's lattice planes lie up to 15.2 Å apart, so each k-point near a band edge was put on a line of 16 across the zone, at right angles to those planes. As a check, the sums were repeated with lines of half as many, and with a Fourier series that is smoother from one line to the next, each time with other random shifts. That changes the given tables of Seebeck coefficients and conductivities by 4% or less, with a coefficient's size taken as at least 86 μV/K and at most 500.", "The undoped values hang on the gap, and the coefficient above all on the assumption that electrons and holes have the same relaxation time. At 900 K they hold only for a perfect crystal, since a real one's defects can outnumber so few carriers. At 300 and 600 K so few carriers cross the gap that they aren't given.", "The remaining notes are on the crystal's structure and ground state.", "The crystal's relaxation began in space group P3_2 with 24 atoms in the primitive cell, and ended within 0.03 Å of the higher symmetry of space group P3_221.", "An estimate puts this formula's other structure higher. It rests on a stored DFT result in ABINIT's r²SCAN, shifted by a fit to the scale of our DFT code's r²SCAN. Only the shift depends on a structure that a learned potential relaxed."]}, "run_times": {"this_property": ["Our DFT code, r²SCAN+SOC single point with band energies, 6 runs (24 atoms, 32 k-points): from 2.1 min (bands at 78 k-points) to 6.9 min (bands at 111 k-points) on 16 vCPUs, summing to 28 min.", "BoltzTraP2, band interpolation and Boltzmann transport, 3 runs (24 atoms, 36 bands): from 25 s (210 irreducible k-points) to 46 s (418 irreducible k-points) on 4 vCPUs (Intel Xeon), summing to 1.8 min.", "Together these used 7.7 vCPU-hours."]}}